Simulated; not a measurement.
{"material": "amorphous Hf₀.₅Ti₀.₅O₁.₇₁N₀.₁₉ on GaN", "family": "amorphous insulators on GaN and silicon carbide", "design": {"channel": "GaN", "host": "Hf", "guest": "Ti", "share": 0.5, "nitrogen": 0.1}, "what": "one periodic stack of amorphous Hf₀.₅Ti₀.₅O₁.₇₁N₀.₁₉ and GaN(0001), with two interfaces", "formula": "Ga120Hf19Ti19H18N128O73", "method": "Quenched from the melt with the learned potential PET-MAD, and partly relaxed in r²SCAN with the channel's inner planes held. The barriers use this stack's line-up, HSE06 edges for the channel, and dielectric-dependent PBE0 edges for the vibrating glass. The channel is two mirrored halves, whose backs are capped with hydrogen and face each other across a gap.", "check_against_measurements": {"summary": "Barriers for holes were compared with 18 photoemission values from three groups, mostly of simple oxides on GaN. A change of insulator within one group's values was 0.63 eV off, against 1.03 eV for predicting no change, but among the metal oxides alone it was hardly better than predicting no change. Barriers for electrons failed the same check (1.6 eV off, no better than no change), and oxynitrides, the interface's own dipole and the other properties are unchecked.", "properties": {"barrier for holes": {"bar": "missed, with an error in a change of 0.63 eV, where 0.5 was allowed and predicting no change gives 1.03", "least_change_taken_as_resolved": "0.65 eV"}}, "failed": {"barrier for electrons": "an error in a change of 1.63 eV, against a bar of 0.50 and 1.60 for predicting no change"}}, "known_limit": "Against 12 measured cases on GaN and SiC, ten of this method's conduction edges were within about 0.8 eV, as often high as low. MgO's was about 3 eV too low, and that of an oxide of Al and Ti 1.5 eV too high. So a change in the barrier for electrons between insulators was no better than predicting none.", "caveats": ["By our own rule, a cell is partly crystallised if its cations' strongest Bragg peak is over half a perfect crystal's. Glassy ones have 0.15 to 0.4 of it, and some lie between.", "The hybrid's gaps of these glasses can miss those of real films by about 2 eV either way. Silica's is 9.9 eV against a measured 8.9 (Afanas'ev and Stesmans, 2000), and MgO's barriers on GaN are 2.3 eV for holes and 0.1 for electrons, against a measured 1.2 and 2.8 (Supardan and colleagues, 2019)."], "against_photoemission": "This very pair wasn't compared. In the check's HfO₂ on GaN, the barrier for holes is 0.31 eV above the median of 2 series of measurements (whose values span 1.3 eV). In the check's TiO₂ on GaN, the insulator's conduction edge over the channel's valence edge is 0.53 eV above one group's measured value, and the barrier for holes is 0.34 eV above one group's measured value. Nitrogen moves the valence edge, and this design may miss by another amount.", "quench_ps": 13.8, "partly_crystallised": false, "strongest_bragg_peak_of_the_cations": 0.316, "barriers_ev": {"electrons": 1.063, "holes": 0.09}, "r2scan_gap_at_one_k_point_ev": 2.1, "largest_force_left_ev_angstrom": 0.119, "structure_from_learned_potential": {"lattice_angstrom": [[9.567, 5.524, 0.0], [-9.567, 5.524, 0.0], [0.0, 0.0, 45.595]], "sites_fractional": [["Ga", 0.0015, 0.5071, 0.6155], ["Ga", 0.1643, 0.8391, 0.6158], ["Ga", 0.9976, 0.0059, 0.6163], ["Ga", 0.1609, 0.3383, 0.6157], ["Ga", 0.3313, 0.676, 0.6159], ["Ga", 0.3294, 0.1722, 0.6146], ["Ga", 0.4991, 0.5021, 0.614], ["Ga", 0.6671, 0.8378, 0.6135], ["Ga", 0.4997, 0.0058, 0.6156], ["Ga", 0.6716, 0.339, 0.6148], ["Ga", 0.8344, 0.6727, 0.6157], ["Ga", 0.8301, 0.1693, 0.6141], ["N", 0.1647, 0.673, 0.6009], ["N", 0.3314, 0.0047, 0.6021], ["N", 0.1633, 0.1726, 0.6012], ["N", 0.3311, 0.5059, 0.6029], ["N", 0.4997, 0.8388, 0.6015], ["N", 0.5004, 0.3354, 0.6009], ["N", 0.6665, 0.6692, 0.6009], ["N", 0.833, 0.0039, 0.6001], ["N", 0.6644, 0.1699, 0.6007], ["N", 0.8363, 0.5079, 0.6011], ["N", 0.9989, 0.8398, 0.6016], ["N", 0.9965, 0.3386, 0.6012], ["Ga", 0.1661, 0.6674, 0.5584], ["Ga", 0.3329, 0.0003, 0.5587], ["Ga", 0.1657, 0.1671, 0.5585], ["Ga", 0.3327, 0.5008, 0.5589], ["Ga", 0.4999, 0.8341, 0.5585], ["Ga", 0.5003, 0.3333, 0.5583], ["Ga", 0.6673, 0.6669, 0.5582], ["Ga", 0.834, 0.0005, 0.558], ["Ga", 0.6663, 0.1669, 0.5582], ["Ga", 0.8341, 0.5013, 0.5584], ["Ga", 0.9998, 0.8341, 0.5587], ["Ga", 0.9995, 0.3342, 0.5584], ["N", 0.0, 0.5, 0.5444], ["N", 0.1667, 0.8333, 0.5444], ["N", 0.0, 0.0, 0.5444], ["N", 0.1667, 0.3333, 0.5444], ["N", 0.3333, 0.6667, 0.5444], ["N", 0.3333, 0.1667, 0.5444], ["N", 0.5, 0.5, 0.5444], ["N", 0.6667, 0.8333, 0.5444], ["N", 0.5, 0.0, 0.5444], ["N", 0.6667, 0.3333, 0.5444], ["N", 0.8333, 0.6667, 0.5444], ["N", 0.8333, 0.1667, 0.5444], ["Ga", 0.0, 0.5, 0.5014], ["Ga", 0.1667, 0.8333, 0.5014], ["Ga", 0.0, 0.0, 0.5014], ["Ga", 0.1667, 0.3333, 0.5014], ["Ga", 0.3333, 0.6667, 0.5014], ["Ga", 0.3333, 0.1667, 0.5014], ["Ga", 0.5, 0.5, 0.5014], ["Ga", 0.6667, 0.8333, 0.5014], ["Ga", 0.5, 0.0, 0.5014], ["Ga", 0.6667, 0.3333, 0.5014], ["Ga", 0.8333, 0.6667, 0.5014], ["Ga", 0.8333, 0.1667, 0.5014], ["N", 0.1667, 0.6667, 0.4874], ["N", 0.3333, 1.0, 0.4874], ["N", 0.1667, 0.1667, 0.4874], ["N", 0.3333, 0.5, 0.4874], ["N", 0.5, 0.8333, 0.4874], ["N", 0.5, 0.3333, 0.4874], ["N", 0.6667, 0.6667, 0.4874], ["N", 0.8333, 1.0, 0.4874], ["N", 0.6667, 0.1667, 0.4874], ["N", 0.8333, 0.5, 0.4874], ["N", 0.0, 0.8333, 0.4874], ["N", 1.0, 0.3333, 0.4874], ["Ga", 0.1667, 0.6667, 0.4445], ["Ga", 0.3333, 1.0, 0.4445], ["Ga", 0.1667, 0.1667, 0.4445], ["Ga", 0.3333, 0.5, 0.4445], ["Ga", 0.5, 0.8333, 0.4445], ["Ga", 0.5, 0.3333, 0.4445], ["Ga", 0.6667, 0.6667, 0.4445], ["Ga", 0.8333, 1.0, 0.4445], ["Ga", 0.6667, 0.1667, 0.4445], ["Ga", 0.8333, 0.5, 0.4445], ["Ga", 0.0, 0.8333, 0.4445], ["Ga", 1.0, 0.3333, 0.4445], ["N", 0.0, 0.5, 0.4304], ["N", 0.1667, 0.8333, 0.4304], ["N", 0.0, 0.0, 0.4304], ["N", 0.1667, 0.3333, 0.4304], ["N", 0.3333, 0.6667, 0.4304], ["N", 0.3333, 0.1667, 0.4304], ["N", 0.5, 0.5, 0.4304], ["N", 0.6667, 0.8333, 0.4304], ["N", 0.5, 0.0, 0.4304], ["N", 0.6667, 0.3333, 0.4304], ["N", 0.8333, 0.6667, 0.4304], ["N", 0.8333, 0.1667, 0.4304], ["Ga", 0.0, 0.5, 0.3875], ["Ga", 0.1667, 0.8333, 0.3875], ["Ga", 0.0, 0.0, 0.3875], ["Ga", 0.1667, 0.3333, 0.3875], ["Ga", 0.3333, 0.6667, 0.3875], ["Ga", 0.3333, 0.1667, 0.3875], ["Ga", 0.5, 0.5, 0.3875], ["Ga", 0.6667, 0.8333, 0.3875], ["Ga", 0.5, 0.0, 0.3875], ["Ga", 0.6667, 0.3333, 0.3875], ["Ga", 0.8333, 0.6667, 0.3875], ["Ga", 0.8333, 0.1667, 0.3875], ["N", 0.1667, 0.6667, 0.3735], ["N", 0.3333, 1.0, 0.3735], ["N", 0.1667, 0.1667, 0.3735], ["N", 0.3333, 0.5, 0.3735], ["N", 0.5, 0.8333, 0.3735], ["N", 0.5, 0.3333, 0.3735], ["N", 0.6667, 0.6667, 0.3735], ["N", 0.8333, 1.0, 0.3735], ["N", 0.6667, 0.1667, 0.3735], ["N", 0.8333, 0.5, 0.3735], ["N", 0.0, 0.8333, 0.3735], ["N", 1.0, 0.3333, 0.3735], ["H", 0.3333, 1.0, 0.3511], ["H", 0.1667, 0.1667, 0.3511], ["H", 0.3333, 0.5, 0.3511], ["H", 0.5, 0.8333, 0.3511], ["H", 0.6667, 0.6667, 0.3511], ["H", 0.6667, 0.1667, 0.3511], ["H", 0.8333, 0.5, 0.3511], ["H", 0.0, 0.8333, 0.3511], ["H", 1.0, 0.3333, 0.3511], ["Ga", 0.0035, 0.4946, 0.0005], ["Ga", 0.1659, 0.8298, 0.0078], ["Ga", 0.9944, 0.9954, 0.0013], ["Ga", 0.164, 0.324, 0.9999], ["Ga", 0.3321, 0.6603, 0.9962], ["Ga", 0.3338, 0.1632, 0.9989], ["Ga", 0.4973, 0.4924, 0.0006], ["Ga", 0.6589, 0.8243, 0.0014], ["Ga", 0.5011, 0.9962, 0.9992], ["Ga", 0.6641, 0.3252, 0.0003], ["Ga", 0.8304, 0.6614, 0.0026], ["Ga", 0.8309, 0.161, 0.0011], ["N", 0.1694, 0.6637, 0.0136], ["N", 0.333, 0.9975, 0.0139], ["N", 0.1661, 0.1585, 0.0142], ["N", 0.3297, 0.4948, 0.0133], ["N", 0.4926, 0.8266, 0.0134], ["N", 0.4989, 0.3276, 0.0142], ["N", 0.6631, 0.6587, 0.0152], ["N", 0.8259, 0.9916, 0.0153], ["N", 0.6653, 0.1617, 0.0147], ["N", 0.8343, 0.4945, 0.0137], ["N", 0.9984, 0.8293, 0.015], ["N", 0.0006, 0.3288, 0.0145], ["Ga", 0.1678, 0.6644, 0.0575], ["Ga", 0.3356, 0.0022, 0.0575], ["Ga", 0.1672, 0.1661, 0.0569], ["Ga", 0.3327, 0.4996, 0.0563], ["Ga", 0.4984, 0.8322, 0.0564], ["Ga", 0.5002, 0.3331, 0.0569], ["Ga", 0.6656, 0.6656, 0.0576], ["Ga", 0.8319, 0.9991, 0.0574], ["Ga", 0.6668, 0.1662, 0.0571], ["Ga", 0.8333, 0.4986, 0.0569], ["Ga", 0.9986, 0.8334, 0.0583], ["Ga", 0.0003, 0.3324, 0.0571], ["N", 0.0, 0.5, 0.071], ["N", 0.1667, 0.8333, 0.071], ["N", 0.0, 0.0, 0.071], ["N", 0.1667, 0.3333, 0.071], ["N", 0.3333, 0.6667, 0.071], ["N", 0.3333, 0.1667, 0.071], ["N", 0.5, 0.5, 0.071], ["N", 0.6667, 0.8333, 0.071], ["N", 0.5, 0.0, 0.071], ["N", 0.6667, 0.3333, 0.071], ["N", 0.8333, 0.6667, 0.071], ["N", 0.8333, 0.1667, 0.071], ["Ga", 0.0, 0.5, 0.1139], ["Ga", 0.1667, 0.8333, 0.1139], ["Ga", 0.0, 0.0, 0.1139], ["Ga", 0.1667, 0.3333, 0.1139], ["Ga", 0.3333, 0.6667, 0.1139], ["Ga", 0.3333, 0.1667, 0.1139], ["Ga", 0.5, 0.5, 0.1139], ["Ga", 0.6667, 0.8333, 0.1139], ["Ga", 0.5, 0.0, 0.1139], ["Ga", 0.6667, 0.3333, 0.1139], ["Ga", 0.8333, 0.6667, 0.1139], ["Ga", 0.8333, 0.1667, 0.1139], ["N", 0.1667, 0.6667, 0.128], ["N", 0.3333, 1.0, 0.128], ["N", 0.1667, 0.1667, 0.128], ["N", 0.3333, 0.5, 0.128], ["N", 0.5, 0.8333, 0.128], ["N", 0.5, 0.3333, 0.128], ["N", 0.6667, 0.6667, 0.128], ["N", 0.8333, 1.0, 0.128], ["N", 0.6667, 0.1667, 0.128], ["N", 0.8333, 0.5, 0.128], ["N", 0.0, 0.8333, 0.128], ["N", 1.0, 0.3333, 0.128], ["Ga", 0.1667, 0.6667, 0.1709], ["Ga", 0.3333, 1.0, 0.1709], ["Ga", 0.1667, 0.1667, 0.1709], ["Ga", 0.3333, 0.5, 0.1709], ["Ga", 0.5, 0.8333, 0.1709], ["Ga", 0.5, 0.3333, 0.1709], ["Ga", 0.6667, 0.6667, 0.1709], ["Ga", 0.8333, 1.0, 0.1709], ["Ga", 0.6667, 0.1667, 0.1709], ["Ga", 0.8333, 0.5, 0.1709], ["Ga", 0.0, 0.8333, 0.1709], ["Ga", 1.0, 0.3333, 0.1709], ["N", 0.0, 0.5, 0.1849], ["N", 0.1667, 0.8333, 0.1849], ["N", 0.0, 0.0, 0.1849], ["N", 0.1667, 0.3333, 0.1849], ["N", 0.3333, 0.6667, 0.1849], ["N", 0.3333, 0.1667, 0.1849], ["N", 0.5, 0.5, 0.1849], ["N", 0.6667, 0.8333, 0.1849], ["N", 0.5, 0.0, 0.1849], ["N", 0.6667, 0.3333, 0.1849], ["N", 0.8333, 0.6667, 0.1849], ["N", 0.8333, 0.1667, 0.1849], ["Ga", 0.0, 0.5, 0.2278], ["Ga", 0.1667, 0.8333, 0.2278], ["Ga", 0.0, 0.0, 0.2278], ["Ga", 0.1667, 0.3333, 0.2278], ["Ga", 0.3333, 0.6667, 0.2278], ["Ga", 0.3333, 0.1667, 0.2278], ["Ga", 0.5, 0.5, 0.2278], ["Ga", 0.6667, 0.8333, 0.2278], ["Ga", 0.5, 0.0, 0.2278], ["Ga", 0.6667, 0.3333, 0.2278], ["Ga", 0.8333, 0.6667, 0.2278], ["Ga", 0.8333, 0.1667, 0.2278], ["N", 0.1667, 0.6667, 0.2419], ["N", 0.3333, 1.0, 0.2419], ["N", 0.1667, 0.1667, 0.2419], ["N", 0.3333, 0.5, 0.2419], ["N", 0.5, 0.8333, 0.2419], ["N", 0.5, 0.3333, 0.2419], ["N", 0.6667, 0.6667, 0.2419], ["N", 0.8333, 1.0, 0.2419], ["N", 0.6667, 0.1667, 0.2419], ["N", 0.8333, 0.5, 0.2419], ["N", 0.0, 0.8333, 0.2419], ["N", 1.0, 0.3333, 0.2419], ["H", 0.3333, 1.0, 0.2643], ["H", 0.1667, 0.1667, 0.2643], ["H", 0.3333, 0.5, 0.2643], ["H", 0.5, 0.8333, 0.2643], ["H", 0.6667, 0.6667, 0.2643], ["H", 0.6667, 0.1667, 0.2643], ["H", 0.8333, 0.5, 0.2643], ["H", 0.0, 0.8333, 0.2643], ["H", 1.0, 0.3333, 0.2643], ["N", 0.8139, 0.0192, 0.7573], ["Hf", 0.6398, 0.5325, 0.772], ["Ti", 0.6885, 0.8656, 0.7316], ["O", 0.362, 0.3264, 0.7058], ["O", 0.502, 0.6592, 0.705], ["O", 0.8261, 0.1284, 0.8129], ["O", 0.1875, 0.1795, 0.7562], ["O", 0.9011, 0.6497, 0.8457], ["O", 0.6274, 0.6752, 0.9119], ["O", 0.2747, 0.6579, 0.7519], ["N", 0.9939, 0.0156, 0.6581], ["Ti", 0.1931, 0.7238, 0.6803], ["O", 0.3107, 0.4683, 0.7691], ["O", 0.5584, 0.5846, 0.8063], ["O", 0.9552, 0.8464, 0.8041], ["O", 0.7332, 0.4906, 0.9063], ["O", 0.3433, 0.6662, 0.8126], ["O", 0.3352, 0.8694, 0.7099], ["O", 0.3242, 0.4673, 0.9157], ["Ti", 0.4732, 0.6082, 0.9376], ["Hf", 0.6554, 0.6688, 0.68], ["O", 0.9586, 0.1024, 0.8591], ["O", 0.0169, 0.5108, 0.9601], ["O", 0.8179, 0.1457, 0.6541], ["Hf", 0.99, 0.9687, 0.8844], ["Ti", 0.5071, 0.7027, 0.7932], ["O", 0.0136, 0.5234, 0.6572], ["Ti", 0.7897, 0.3558, 0.8847], ["O", 0.0586, 0.1292, 0.8101], ["Ti", 0.2045, 0.5935, 0.8428], ["O", 0.625, 0.7706, 0.9624], ["O", 0.8969, 0.3478, 0.8515], ["O", 0.5333, 0.5157, 0.8635], ["Ti", 0.9744, 0.6446, 0.7445], ["O", 0.3826, 0.2604, 0.816], ["N", 0.696, 0.3617, 0.6557], ["Hf", 0.324, 0.5337, 0.7259], ["Ti", 0.9672, 0.1429, 0.9377], ["O", 0.6762, 0.5041, 0.6994], ["N", 0.1575, 0.4002, 0.8234], ["O", 0.6443, 0.976, 0.705], ["O", 0.3025, 0.9232, 0.804], ["O", 0.659, 0.8689, 0.8084], ["O", 0.1152, 0.7751, 0.7696], ["Hf", 0.5164, 0.332, 0.6766], ["O", 0.1288, 0.1164, 0.9129], ["O", 0.3233, 0.6324, 0.9553], ["O", 0.8818, 0.3811, 0.7012], ["O", 0.5024, 0.0168, 0.9602], ["Ti", 0.8341, 0.4964, 0.679], ["O", 0.1517, 0.284, 0.9602], ["Hf", 0.1652, 0.1972, 0.6823], ["O", 0.134, 0.9491, 0.858], ["Ti", 0.2999, 0.9544, 0.8683], ["Ti", 0.9802, 0.2454, 0.8356], ["O", 0.1317, 0.3349, 0.6565], ["O", 0.8498, 0.9857, 0.914], ["O", 0.8166, 0.6459, 0.7515], ["Ti", 0.8259, 0.0116, 0.6745], ["O", 0.6692, 0.2058, 0.9045], ["O", 0.437, 0.1045, 0.8474], ["Ti", 0.3563, 0.2022, 0.7368], ["Ti", 0.009, 0.1665, 0.7442], ["Ti", 0.4287, 0.1085, 0.804], ["O", 0.1846, 0.5622, 0.7], ["O", 0.3714, 0.0694, 0.7593], ["O", 0.5944, 0.6971, 0.757], ["O", 0.3246, 0.2062, 0.6548], ["N", 0.6923, 0.3976, 0.8555], ["N", 0.8079, 0.8442, 0.7057], ["O", 0.0228, 0.2898, 0.9126], ["O", 0.8364, 0.6651, 0.9617], ["O", 0.517, 0.5023, 0.6546], ["O", 0.3098, 0.718, 0.6541], ["O", 0.8403, 0.6802, 0.6577], ["Hf", 0.1352, 0.4862, 0.922], ["O", 0.9047, 0.7784, 0.9049], ["Hf", 0.8365, 0.4995, 0.9422], ["O", 0.1507, 0.3417, 0.7152], ["O", 0.3558, 0.98, 0.9054], ["Hf", 0.8711, 0.9496, 0.8203], ["Hf", 0.7338, 0.6273, 0.8749], ["O", 0.4276, 0.2609, 0.9007], ["Ti", 0.037, 0.3904, 0.6868], ["N", 0.0578, 0.5812, 0.8162], ["Hf", 0.1354, 0.5079, 0.7816], ["Hf", 0.3202, 0.8629, 0.7573], ["Ti", 0.6847, 0.0269, 0.7852], ["Hf", 0.7991, 0.8111, 0.9378], ["O", 0.4868, 0.172, 0.7061], ["O", 0.5155, 0.8904, 0.7659], ["O", 0.4726, 0.4718, 0.9598], ["Ti", 0.5043, 0.0168, 0.6939], ["O", 0.4841, 0.3481, 0.7572], ["O", 0.9478, 0.4781, 0.9082], ["O", 0.0349, 0.2981, 0.7691], ["O", 0.1486, 0.0358, 0.7072], ["O", 0.9798, 0.4944, 0.7572], ["O", 0.9503, 0.1457, 0.7032], ["Hf", 0.0031, 0.8596, 0.6863], ["Hf", 0.4991, 0.1389, 0.9306], ["O", 0.8148, 0.8325, 0.8569], ["O", 0.6839, 0.8353, 0.654], ["Hf", 0.2955, 0.2788, 0.93], ["O", 0.1453, 0.8409, 0.657], ["N", 0.0179, 0.693, 0.7048], ["Ti", 0.8482, 0.4807, 0.8277], ["O", 0.3593, 0.1755, 0.9582], ["O", 0.2351, 0.7822, 0.8524], ["O", 0.5947, 0.1336, 0.7954], ["O", 0.8516, 0.1619, 0.9617], ["O", 0.6741, 0.3306, 0.9596], ["Hf", 0.4865, 0.3235, 0.8583], ["O", 0.9559, 0.9734, 0.9623], ["Hf", 0.0876, 0.7885, 0.8184], ["O", 0.4961, 0.021, 0.6562], ["O", 0.1958, 0.562, 0.8819], ["O", 0.7418, 0.4649, 0.7969], ["Hf", 0.2318, 0.2907, 0.7963]]}, "structure_after_r2scan": {"lattice_angstrom": [[9.567, 5.524, 0.0], [-9.567, 5.524, 0.0], [0.0, 0.0, 45.595]], "sites_fractional": [["Ga", 0.9999, 0.5041, 0.615], ["Ga", 0.1648, 0.8371, 0.6163], ["Ga", 0.9984, 0.0049, 0.6163], ["Ga", 0.1612, 0.3371, 0.6156], ["Ga", 0.3308, 0.675, 0.6163], ["Ga", 0.3297, 0.1717, 0.6146], ["Ga", 0.4997, 0.5025, 0.6142], ["Ga", 0.6677, 0.8367, 0.6138], ["Ga", 0.4998, 0.0045, 0.6157], ["Ga", 0.6708, 0.3376, 0.6147], ["Ga", 0.8352, 0.6718, 0.616], ["Ga", 0.8303, 0.1679, 0.6139], ["N", 0.1643, 0.6714, 0.601], ["N", 0.3316, 0.0037, 0.6023], ["N", 0.164, 0.1721, 0.6011], ["N", 0.3312, 0.5054, 0.6028], ["N", 0.5001, 0.8378, 0.6017], ["N", 0.5002, 0.3354, 0.6009], ["N", 0.6677, 0.6689, 0.6009], ["N", 0.8333, 0.0027, 0.6001], ["N", 0.6645, 0.1686, 0.6006], ["N", 0.8356, 0.5068, 0.6009], ["N", 0.9999, 0.8385, 0.6017], ["N", 0.9967, 0.3367, 0.6009], ["Ga", 0.1661, 0.6674, 0.5586], ["Ga", 0.3329, 0.0002, 0.559], ["Ga", 0.1658, 0.1671, 0.5586], ["Ga", 0.3327, 0.5008, 0.5591], ["Ga", 0.5, 0.834, 0.5587], ["Ga", 0.5002, 0.3333, 0.5584], ["Ga", 0.6676, 0.667, 0.5584], ["Ga", 0.834, 0.0004, 0.5581], ["Ga", 0.6662, 0.1667, 0.5583], ["Ga", 0.834, 0.5013, 0.5585], ["Ga", 1.0, 0.834, 0.559], ["Ga", 0.9996, 0.3339, 0.5583], ["N", 0.0, 0.5, 0.5444], ["N", 0.1667, 0.8333, 0.5444], ["N", 0.0, 0.0, 0.5444], ["N", 0.1667, 0.3333, 0.5444], ["N", 0.3333, 0.6667, 0.5444], ["N", 0.3333, 0.1667, 0.5444], ["N", 0.5, 0.5, 0.5444], ["N", 0.6667, 0.8333, 0.5444], ["N", 0.5, 0.0, 0.5444], ["N", 0.6667, 0.3333, 0.5444], ["N", 0.8333, 0.6667, 0.5444], ["N", 0.8333, 0.1667, 0.5444], ["Ga", 0.0, 0.5, 0.5014], ["Ga", 0.1667, 0.8333, 0.5014], ["Ga", 0.0, 0.0, 0.5014], ["Ga", 0.1667, 0.3333, 0.5014], ["Ga", 0.3333, 0.6667, 0.5014], ["Ga", 0.3333, 0.1667, 0.5014], ["Ga", 0.5, 0.5, 0.5014], ["Ga", 0.6667, 0.8333, 0.5014], ["Ga", 0.5, 0.0, 0.5014], ["Ga", 0.6667, 0.3333, 0.5014], ["Ga", 0.8333, 0.6667, 0.5014], ["Ga", 0.8333, 0.1667, 0.5014], ["N", 0.1667, 0.6667, 0.4874], ["N", 0.3333, 1.0, 0.4874], ["N", 0.1667, 0.1667, 0.4874], ["N", 0.3333, 0.5, 0.4874], ["N", 0.5, 0.8333, 0.4874], ["N", 0.5, 0.3333, 0.4874], ["N", 0.6667, 0.6667, 0.4874], ["N", 0.8333, 1.0, 0.4874], ["N", 0.6667, 0.1667, 0.4874], ["N", 0.8333, 0.5, 0.4874], ["N", 0.0, 0.8333, 0.4874], ["N", 1.0, 0.3333, 0.4874], ["Ga", 0.1667, 0.6667, 0.4445], ["Ga", 0.3333, 1.0, 0.4445], ["Ga", 0.1667, 0.1667, 0.4445], ["Ga", 0.3333, 0.5, 0.4445], ["Ga", 0.5, 0.8333, 0.4445], ["Ga", 0.5, 0.3333, 0.4445], ["Ga", 0.6667, 0.6667, 0.4445], ["Ga", 0.8333, 1.0, 0.4445], ["Ga", 0.6667, 0.1667, 0.4445], ["Ga", 0.8333, 0.5, 0.4445], ["Ga", 0.0, 0.8333, 0.4445], ["Ga", 1.0, 0.3333, 0.4445], ["N", 0.0, 0.5, 0.4304], ["N", 0.1667, 0.8333, 0.4304], ["N", 0.0, 0.0, 0.4304], ["N", 0.1667, 0.3333, 0.4304], ["N", 0.3333, 0.6667, 0.4304], ["N", 0.3333, 0.1667, 0.4304], ["N", 0.5, 0.5, 0.4304], ["N", 0.6667, 0.8333, 0.4304], ["N", 0.5, 0.0, 0.4304], ["N", 0.6667, 0.3333, 0.4304], ["N", 0.8333, 0.6667, 0.4304], ["N", 0.8333, 0.1667, 0.4304], ["Ga", 0.0, 0.5, 0.3875], ["Ga", 0.1667, 0.8333, 0.3875], ["Ga", 0.0, 0.0, 0.3875], ["Ga", 0.1667, 0.3333, 0.3875], ["Ga", 0.3333, 0.6667, 0.3875], ["Ga", 0.3333, 0.1667, 0.3875], ["Ga", 0.5, 0.5, 0.3875], ["Ga", 0.6667, 0.8333, 0.3875], ["Ga", 0.5, 0.0, 0.3875], ["Ga", 0.6667, 0.3333, 0.3875], ["Ga", 0.8333, 0.6667, 0.3875], ["Ga", 0.8333, 0.1667, 0.3875], ["N", 0.1667, 0.6667, 0.3735], ["N", 0.3333, 1.0, 0.3735], ["N", 0.1667, 0.1667, 0.3735], ["N", 0.3333, 0.5, 0.3735], ["N", 0.5, 0.8333, 0.3735], ["N", 0.5, 0.3333, 0.3735], ["N", 0.6667, 0.6667, 0.3735], ["N", 0.8333, 1.0, 0.3735], ["N", 0.6667, 0.1667, 0.3735], ["N", 0.8333, 0.5, 0.3735], ["N", 0.0, 0.8333, 0.3735], ["N", 1.0, 0.3333, 0.3735], ["H", 0.3333, 1.0, 0.3511], ["H", 0.1667, 0.1667, 0.3511], ["H", 0.3333, 0.5, 0.3511], ["H", 0.5, 0.8333, 0.3511], ["H", 0.6667, 0.6667, 0.3511], ["H", 0.6667, 0.1667, 0.3511], ["H", 0.8333, 0.5, 0.3511], ["H", 0.0, 0.8333, 0.3511], ["H", 1.0, 0.3333, 0.3511], ["Ga", 0.0068, 0.4962, 0.0002], ["Ga", 0.1687, 0.8313, 0.0072], ["Ga", 0.9981, 0.9974, 0.0011], ["Ga", 0.1676, 0.3261, 0.9995], ["Ga", 0.3355, 0.6619, 0.9959], ["Ga", 0.3377, 0.1651, 0.9985], ["Ga", 0.5005, 0.4944, 0.0002], ["Ga", 0.6626, 0.8267, 0.001], ["Ga", 0.5045, 0.9981, 0.9988], ["Ga", 0.6674, 0.3273, 0.9998], ["Ga", 0.8334, 0.6632, 0.0022], ["Ga", 0.8345, 0.1629, 0.0003], ["N", 0.1728, 0.6655, 0.0136], ["N", 0.3362, 0.9991, 0.0137], ["N", 0.1697, 0.1605, 0.014], ["N", 0.3333, 0.4967, 0.0132], ["N", 0.4958, 0.8281, 0.0132], ["N", 0.5023, 0.3297, 0.0141], ["N", 0.6661, 0.6605, 0.015], ["N", 0.8294, 0.9938, 0.015], ["N", 0.669, 0.1639, 0.0144], ["N", 0.8373, 0.4964, 0.0137], ["N", 0.0011, 0.8307, 0.015], ["N", 0.004, 0.3303, 0.0144], ["Ga", 0.1681, 0.6647, 0.0572], ["Ga", 0.3359, 0.0024, 0.0572], ["Ga", 0.1676, 0.1664, 0.0566], ["Ga", 0.3331, 0.4998, 0.0561], ["Ga", 0.4987, 0.8324, 0.0561], ["Ga", 0.5005, 0.3333, 0.0567], ["Ga", 0.6658, 0.6657, 0.0573], ["Ga", 0.8321, 0.9994, 0.0572], ["Ga", 0.6673, 0.1665, 0.0568], ["Ga", 0.8335, 0.4987, 0.0567], ["Ga", 0.9989, 0.8335, 0.058], ["Ga", 0.0006, 0.3324, 0.0568], ["N", 0.0, 0.5, 0.071], ["N", 0.1667, 0.8333, 0.071], ["N", 0.0, 0.0, 0.071], ["N", 0.1667, 0.3333, 0.071], ["N", 0.3333, 0.6667, 0.071], ["N", 0.3333, 0.1667, 0.071], ["N", 0.5, 0.5, 0.071], ["N", 0.6667, 0.8333, 0.071], ["N", 0.5, 0.0, 0.071], ["N", 0.6667, 0.3333, 0.071], ["N", 0.8333, 0.6667, 0.071], ["N", 0.8333, 0.1667, 0.071], ["Ga", 0.0, 0.5, 0.1139], ["Ga", 0.1667, 0.8333, 0.1139], ["Ga", 0.0, 0.0, 0.1139], ["Ga", 0.1667, 0.3333, 0.1139], ["Ga", 0.3333, 0.6667, 0.1139], ["Ga", 0.3333, 0.1667, 0.1139], ["Ga", 0.5, 0.5, 0.1139], ["Ga", 0.6667, 0.8333, 0.1139], ["Ga", 0.5, 0.0, 0.1139], ["Ga", 0.6667, 0.3333, 0.1139], ["Ga", 0.8333, 0.6667, 0.1139], ["Ga", 0.8333, 0.1667, 0.1139], ["N", 0.1667, 0.6667, 0.128], ["N", 0.3333, 1.0, 0.128], ["N", 0.1667, 0.1667, 0.128], ["N", 0.3333, 0.5, 0.128], ["N", 0.5, 0.8333, 0.128], ["N", 0.5, 0.3333, 0.128], ["N", 0.6667, 0.6667, 0.128], ["N", 0.8333, 1.0, 0.128], ["N", 0.6667, 0.1667, 0.128], ["N", 0.8333, 0.5, 0.128], ["N", 0.0, 0.8333, 0.128], ["N", 1.0, 0.3333, 0.128], ["Ga", 0.1667, 0.6667, 0.1709], ["Ga", 0.3333, 1.0, 0.1709], ["Ga", 0.1667, 0.1667, 0.1709], ["Ga", 0.3333, 0.5, 0.1709], ["Ga", 0.5, 0.8333, 0.1709], ["Ga", 0.5, 0.3333, 0.1709], ["Ga", 0.6667, 0.6667, 0.1709], ["Ga", 0.8333, 1.0, 0.1709], ["Ga", 0.6667, 0.1667, 0.1709], ["Ga", 0.8333, 0.5, 0.1709], ["Ga", 0.0, 0.8333, 0.1709], ["Ga", 1.0, 0.3333, 0.1709], ["N", 0.0, 0.5, 0.1849], ["N", 0.1667, 0.8333, 0.1849], ["N", 0.0, 0.0, 0.1849], ["N", 0.1667, 0.3333, 0.1849], ["N", 0.3333, 0.6667, 0.1849], ["N", 0.3333, 0.1667, 0.1849], ["N", 0.5, 0.5, 0.1849], ["N", 0.6667, 0.8333, 0.1849], ["N", 0.5, 0.0, 0.1849], ["N", 0.6667, 0.3333, 0.1849], ["N", 0.8333, 0.6667, 0.1849], ["N", 0.8333, 0.1667, 0.1849], ["Ga", 0.0, 0.5, 0.2278], ["Ga", 0.1667, 0.8333, 0.2278], ["Ga", 0.0, 0.0, 0.2278], ["Ga", 0.1667, 0.3333, 0.2278], ["Ga", 0.3333, 0.6667, 0.2278], ["Ga", 0.3333, 0.1667, 0.2278], ["Ga", 0.5, 0.5, 0.2278], ["Ga", 0.6667, 0.8333, 0.2278], ["Ga", 0.5, 0.0, 0.2278], ["Ga", 0.6667, 0.3333, 0.2278], ["Ga", 0.8333, 0.6667, 0.2278], ["Ga", 0.8333, 0.1667, 0.2278], ["N", 0.1667, 0.6667, 0.2419], ["N", 0.3333, 1.0, 0.2419], ["N", 0.1667, 0.1667, 0.2419], ["N", 0.3333, 0.5, 0.2419], ["N", 0.5, 0.8333, 0.2419], ["N", 0.5, 0.3333, 0.2419], ["N", 0.6667, 0.6667, 0.2419], ["N", 0.8333, 1.0, 0.2419], ["N", 0.6667, 0.1667, 0.2419], ["N", 0.8333, 0.5, 0.2419], ["N", 0.0, 0.8333, 0.2419], ["N", 1.0, 0.3333, 0.2419], ["H", 0.3333, 1.0, 0.2643], ["H", 0.1667, 0.1667, 0.2643], ["H", 0.3333, 0.5, 0.2643], ["H", 0.5, 0.8333, 0.2643], ["H", 0.6667, 0.6667, 0.2643], ["H", 0.6667, 0.1667, 0.2643], ["H", 0.8333, 0.5, 0.2643], ["H", 0.0, 0.8333, 0.2643], ["H", 1.0, 0.3333, 0.2643], ["N", 0.8267, 0.0319, 0.7571], ["Hf", 0.6508, 0.5384, 0.7717], ["Ti", 0.7005, 0.8743, 0.7321], ["O", 0.3647, 0.3295, 0.706], ["O", 0.5074, 0.6586, 0.7058], ["O", 0.844, 0.1367, 0.8134], ["O", 0.1968, 0.184, 0.756], ["O", 0.917, 0.6571, 0.8458], ["O", 0.6367, 0.6808, 0.9118], ["O", 0.2834, 0.6638, 0.7497], ["N", 0.9974, 0.0147, 0.6579], ["Ti", 0.2086, 0.735, 0.6826], ["O", 0.3218, 0.4754, 0.7676], ["O", 0.5662, 0.5884, 0.8057], ["O", 0.9749, 0.8577, 0.8046], ["O", 0.7453, 0.4972, 0.9061], ["O", 0.3531, 0.6753, 0.8094], ["O", 0.3477, 0.8759, 0.7102], ["O", 0.3357, 0.4734, 0.9154], ["Ti", 0.4833, 0.6141, 0.9369], ["Hf", 0.6603, 0.6699, 0.6807], ["O", 0.9794, 0.1077, 0.859], ["O", 0.0241, 0.5146, 0.9601], ["O", 0.8202, 0.145, 0.6537], ["Hf", 0.0065, 0.9734, 0.8848], ["Ti", 0.5248, 0.715, 0.7929], ["O", 0.0006, 0.5076, 0.6561], ["Ti", 0.8051, 0.3599, 0.8844], ["O", 0.0767, 0.1421, 0.81], ["Ti", 0.2201, 0.5986, 0.8423], ["O", 0.6337, 0.7772, 0.962], ["O", 0.9141, 0.3529, 0.8519], ["O", 0.5512, 0.5224, 0.8629], ["Ti", 0.9878, 0.6503, 0.745], ["O", 0.3983, 0.2692, 0.8161], ["N", 0.6922, 0.3571, 0.6554], ["Hf", 0.3254, 0.5329, 0.7245], ["Ti", 0.9793, 0.1489, 0.9373], ["O", 0.6781, 0.5034, 0.6989], ["N", 0.1752, 0.4105, 0.823], ["O", 0.651, 0.9799, 0.7049], ["O", 0.3196, 0.9336, 0.8039], ["O", 0.6775, 0.8785, 0.809], ["O", 0.1304, 0.7755, 0.771], ["Hf", 0.5167, 0.3343, 0.6767], ["O", 0.1418, 0.1237, 0.9132], ["O", 0.3293, 0.6354, 0.9551], ["O", 0.8811, 0.3789, 0.7014], ["O", 0.5122, 0.021, 0.96], ["Ti", 0.8333, 0.4898, 0.6782], ["O", 0.1627, 0.29, 0.96], ["Hf", 0.1673, 0.1967, 0.6825], ["O", 0.1507, 0.9541, 0.8585], ["Ti", 0.3182, 0.9606, 0.868], ["Ti", 0.0004, 0.254, 0.836], ["O", 0.133, 0.3324, 0.6562], ["O", 0.8636, 0.992, 0.9135], ["O", 0.8266, 0.6467, 0.7504], ["Ti", 0.8309, 0.0125, 0.6745], ["O", 0.6836, 0.2107, 0.9047], ["O", 0.4531, 0.1121, 0.8471], ["Ti", 0.3647, 0.2057, 0.7369], ["Ti", 0.0207, 0.1772, 0.7442], ["Ti", 0.4449, 0.1193, 0.8039], ["O", 0.1848, 0.5588, 0.6982], ["O", 0.3836, 0.0738, 0.7587], ["O", 0.6191, 0.7102, 0.7576], ["O", 0.3266, 0.2084, 0.6545], ["N", 0.7073, 0.401, 0.8552], ["N", 0.8151, 0.8482, 0.7056], ["O", 0.0347, 0.2965, 0.9124], ["O", 0.8423, 0.6682, 0.9615], ["O", 0.521, 0.5062, 0.6544], ["O", 0.3135, 0.719, 0.6543], ["O", 0.8444, 0.678, 0.6577], ["Hf", 0.1461, 0.4936, 0.9217], ["O", 0.9174, 0.7833, 0.9055], ["Hf", 0.8447, 0.5039, 0.9419], ["O", 0.1519, 0.3402, 0.7151], ["O", 0.3723, 0.9845, 0.9053], ["Hf", 0.8896, 0.9595, 0.8209], ["Hf", 0.7514, 0.6333, 0.8742], ["O", 0.4405, 0.2667, 0.9011], ["Ti", 0.0342, 0.3853, 0.6864], ["N", 0.0713, 0.5868, 0.8168], ["Hf", 0.1498, 0.5193, 0.7811], ["Hf", 0.3359, 0.8679, 0.7588], ["Ti", 0.7014, 0.0376, 0.7862], ["Hf", 0.8083, 0.8166, 0.9373], ["O", 0.4907, 0.1761, 0.7057], ["O", 0.5317, 0.8938, 0.7666], ["O", 0.4825, 0.4764, 0.9594], ["Ti", 0.5142, 0.0241, 0.694], ["O", 0.4931, 0.3528, 0.7575], ["O", 0.9604, 0.4867, 0.908], ["O", 0.051, 0.3078, 0.7697], ["O", 0.1543, 0.0367, 0.7068], ["O", 0.9904, 0.4983, 0.757], ["O", 0.9553, 0.1482, 0.7022], ["Hf", 0.0093, 0.8603, 0.6864], ["Hf", 0.5123, 0.1447, 0.9302], ["O", 0.8322, 0.8394, 0.8571], ["O", 0.6878, 0.8345, 0.654], ["Hf", 0.3095, 0.2859, 0.9302], ["O", 0.1501, 0.8399, 0.6573], ["N", 0.0335, 0.6986, 0.7051], ["Ti", 0.8634, 0.4877, 0.8275], ["O", 0.3691, 0.1792, 0.9582], ["O", 0.2565, 0.7907, 0.8514], ["O", 0.6109, 0.1445, 0.7947], ["O", 0.8614, 0.1661, 0.9612], ["O", 0.6818, 0.3347, 0.9593], ["Hf", 0.5018, 0.3296, 0.8584], ["O", 0.9655, 0.9771, 0.962], ["Hf", 0.1037, 0.7956, 0.8189], ["O", 0.4983, 0.0205, 0.6562], ["O", 0.2063, 0.5665, 0.8815], ["O", 0.7576, 0.4779, 0.7972], ["Hf", 0.2493, 0.3021, 0.7956]]}, "definitions": "The barrier for holes is the channel's valence edge less the insulator's, and that for electrons is the insulator's conduction edge less the channel's. By our own rule, the glass's valence edge passes over one filled level for every 20 anions, which in oxides usually puts it 0.2 to 0.7 eV under the highest, and with nitrogen can put it further. Its conduction edge passes over up to as many empty levels that are spread over fewer than ten atoms.", "run_times": ["r²SCAN and HSE06 on the channel's crystal (4 atoms): 11 s on 16 vCPUs (Intel Xeon).", "melt, quench and vibrations of the glass with PET-MAD, 6 runs (99 atoms): 1,106 to 1,254 s each on 4 vCPUs (Intel Xeon).", "r²SCAN relaxation of the glass in the DFT code, 6 runs (99 atoms): 275 to 883 s each on 16 vCPUs (AMD EPYC, Intel Xeon).", "levels of the glass in the DFT code, once with HSE06 and twice with dielectric-dependent PBE0, 6 runs (99 atoms): 352 to 771 s each on 16 vCPUs (AMD EPYC).", "melt and quench of the insulator on the channel with PET-MAD, 10 runs (287 atoms): 1,051 to 2,146 s each on 16 vCPUs (AMD EPYC, Intel Xeon).", "r²SCAN relaxation of the stack in the DFT code, 10 runs (377 atoms): 441 to 1,042 s each on 16 vCPUs (AMD EPYC, Intel Xeon)."]}